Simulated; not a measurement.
{"formula": "La2Pd2Ge", "space_group": "Immm", "property": "optical response and colour of a metal", "method": {"name": "r²SCAN", "program": "dft", "known_error": "In our tests on 21 metals, its reflectance near 633 nm missed the measured one by 4 percentage points in the median, but by 19 to 28 in copper, TiN and AuAl₂, and in an earlier test by 38 in VN."}, "notes": ["The spectrum is that of independent particles, without local fields or spin–orbit coupling. The free electrons' damping isn't calculated, but taken as 0.1 eV. The transitions between bands are smeared by 0.1 eV, and their lifetimes, which would smooth peaks and dips, are left out.", "A reflectance is a flat surface's at normal incidence, and the colour is that of its mirror reflection in daylight. They and ε are means over polarisations. The film is free-standing and has that mean ε, and the sunlight is AM1.5G. The sphere is far smaller than the wavelength, and a value for a range is a mean over photon energy.", "r²SCAN misplaces the f levels of La, so the transitions from or to them are unreliable.", "The lowest plasmon is taken as the first energy at which ε₁ rises through zero with an ε₂ under 2, or under 5 if that zero is sharp. The strongest peak of energy loss can lie far higher. Over 8 eV ε₁ often grazes zero, so the plasmon can be many eV wide, and another zero could have counted. Its energy hasn't been tested against measurement."], "values": {"unscreened_plasma_energy_of_free_electrons_eV": 2.53, "least_unscreened_plasma_energy_over_polarisations_eV": 2.22, "polarisation_of_plasmon_and_onset": "along a", "lowest_plasmon_eV": 12.07, "interband_onset_eV": null, "reflectance_percent": {"450 nm": 46, "550 nm": 50, "633 nm": 50, "650 nm": 50}, "permittivity_at_633_nm": {"ε1": 4.0, "ε2": 19}, "interband_ε2": {"0.5 eV": 49, "0.75 eV": 30, "1 eV": 25, "1.25 eV": 24, "1.5 eV": 25, "2 eV": 19, "3 eV": 10, "5 eV": 9.7}, "colour_CIELAB": {"L*": 76, "a*": -2, "b*": 3, "C*": 4}, "sunlight_absorbed_by_an_opaque_piece_percent": 48, "daylight_through_a_10_nm_film_percent": 25, "width_of_hyperbolic_range_eV": 0.0, "absorption_of_a_small_sphere_in_water_um2_per_um3": {"400 to 700 nm": 16, "700 to 1350 nm": 4.9}, "mean_interband_ε2_from_800_to_2500_nm": 29}, "structure": {"cell": {"a": 4.64, "b": 5.752, "c": 8.519}, "sites": [["La", "4i", 0, 0, 0.2985], ["Pd", "4g", 0, 0.2617, 0], ["Ge", "2b", 0, 0.5, 0.5]], "relaxed_in": "r²SCAN", "starting_structure": "a guess, made by putting other elements into a known structure and scaling its cell"}, "ground_state": {"method": "r²SCAN", "program": "dft", "energy_above_hull_meV_per_atom": 38, "magnetic_order": "none"}, "notes_on_the_results": {"notes": ["The free electrons' plasma energy is 2.53 eV (2.9 along a, 2.2 along b and 2.5 along c). The plasmon is given for light polarised along a, where the crystal conducts best. That polarisation's ε₁ first rises through zero at 0.67 eV, but with an ε₂ of 35 that is too damped to count as a plasmon. The lowest zero that is sharp, or has little loss, is the plasmon at 12.07 eV.", "Up to 8 eV, the mean ε₂ of the transitions between bands has a local peak of 16 at 4.0 eV. For light polarised along a, the ε₂ of the transitions between bands is already over 1 at 0.3 eV, the lowest energy that is looked at, so no onset is given. A clear window, in which it stays under 1 just above the plasmon, is looked for only where the plasmon lies under 5 eV.", "At 633 nm, depending on the polarisation, it reflects 47% along a, 51% along b and 52% along c, a contrast of 5 points.", "Between 0.5 and 5 eV, a small sphere of it in water absorbs with its most prominent peak at 3.04 eV, where its cross-section for each volume is 25 μm² per μm³ and ε is −1.0 + 11i for the polarisation that absorbs most. By 5 eV that cross-section has risen further, to 56. The sphere's plasmon needs ε₁ near −3.5 and a small ε₂.", "From 2.26 eV to 3.17 eV, ε₁ is negative for one polarisation and positive for another, and that is the widest of several such stretches. But to count as hyperbolic it has to be larger in size than ε₂ in both, and no such range is 0.05 eV wide. Within that stretch it comes nearest at 2.85 eV, where ε is 2.6 + 9.3i along a, −3.3 + 12i along b and 2.1 + 13i along c."]}, "run_times": {"this_property": ["r²SCAN single point with independent-particle optics (5 atoms, 576 k-points, 288-point k-mesh for the optics, 105 bands, k·p interpolation between the k-points): 78 s on 4 vCPUs (Intel Xeon)."]}}